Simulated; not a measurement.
{"formula": "Sc4Pd3Ga16", "space_group": "P4/mmm", "property": "optical response and colour of a metal", "method": {"name": "r²SCAN", "program": "dft", "known_error": "In our tests on 21 metals, its reflectance near 633 nm missed the measured one by 4 percentage points in the median, but by 19 to 28 in copper, TiN and AuAl₂, and in an earlier test by 38 in VN."}, "notes": ["The spectrum is that of independent particles, without local fields or spin–orbit coupling. The free electrons' damping isn't calculated, but taken as 0.1 eV. The transitions between bands are smeared by 0.1 eV, and their lifetimes, which would smooth peaks and dips, are left out.", "A reflectance is a flat surface's at normal incidence, and the colour is that of its mirror reflection in daylight. They and ε are means over polarisations. The film is free-standing and has that mean ε, and the sunlight is AM1.5G. The sphere is far smaller than the wavelength, and a value for a range is a mean over photon energy.", "The lowest plasmon is taken as the first energy at which ε₁ rises through zero with an ε₂ under 2, or under 5 if that zero is sharp. The strongest peak of energy loss can lie far higher. Over 8 eV ε₁ often grazes zero, so the plasmon can be many eV wide, and another zero could have counted. Its energy hasn't been tested against measurement."], "values": {"unscreened_plasma_energy_of_free_electrons_eV": 3.55, "least_unscreened_plasma_energy_over_polarisations_eV": 2.63, "polarisation_of_plasmon_and_onset": "across c", "lowest_plasmon_eV": 14.56, "interband_onset_eV": null, "reflectance_percent": {"450 nm": 62, "550 nm": 62, "633 nm": 62, "650 nm": 62}, "permittivity_at_633_nm": {"ε1": -0.66, "ε2": 33}, "interband_ε2": {"0.5 eV": 40, "0.75 eV": 44, "1 eV": 39, "1.25 eV": 41, "1.5 eV": 44, "2 eV": 33, "3 eV": 18, "5 eV": 8.8}, "plasmonic_quality_−ε1/ε2_at_633_nm": 0.02, "colour_CIELAB": {"L*": 83, "a*": 1, "b*": 1, "C*": 1}, "sunlight_absorbed_by_an_opaque_piece_percent": 38, "daylight_through_a_10_nm_film_percent": 15, "width_of_hyperbolic_range_eV": 0.0, "absorption_of_a_small_sphere_in_water_um2_per_um3": {"400 to 700 nm": 11, "700 to 1350 nm": 3.2}, "mean_interband_ε2_from_800_to_2500_nm": 41}, "structure": {"cell": {"a": 6.037, "c": 10.764}, "sites": [["Sc", "4i", 0, 0.5, 0.1888], ["Pd", "1a", 0, 0, 0], ["Pd", "2e", 0, 0.5, 0.5], ["Ga", "2g", 0, 0, 0.2303], ["Ga", "2h", 0.5, 0.5, 0.1976], ["Ga", "4j", 0.2887, 0.2887, 0], ["Ga", "8r", 0.2564, 0.2564, 0.3706]], "relaxed_in": "r²SCAN", "starting_structure": "a calculated one from the Alexandria database"}, "ground_state": {"method": "r²SCAN", "program": "dft", "energy_above_hull_meV_per_atom": 0, "magnetic_order": "none"}, "notes_on_the_results": {"notes": ["The free electrons' plasma energy is 3.55 eV (3.9 across c and 2.6 along c). The plasmon is given for light polarised across c, where the crystal conducts best. That polarisation's ε₁ first rises through zero at 0.64 eV, but with an ε₂ of 48 that is too damped to count as a plasmon. The lowest zero that is sharp, or has little loss, is the plasmon at 14.56 eV.", "For light polarised across c, the ε₂ of the transitions between bands is already over 1 at 0.3 eV, the lowest energy that is looked at, so no onset is given. A clear window, in which it stays under 1 just above the plasmon, is looked for only where the plasmon lies under 5 eV.", "At 633 nm, by axis, ε is −3.8 + 33i across c and 5.7 + 33i along c. Depending on the polarisation, it reflects 64% across c and 59% along c, a contrast of 4 points by the unrounded values.", "The absorption of a small sphere of it in water has no strong, clear peak between 0.5 and 5 eV, but rises to 56 μm² per μm³ by 5 eV. The sphere's plasmon needs ε₁ near −3.5 and a small ε₂.", "From 1.52 eV to 2.57 eV, ε₁ is negative for one polarisation and positive for another, and that is the widest of several such stretches. But to count as hyperbolic it has to be larger in size than ε₂ in both, and no such range is 0.05 eV wide. Within that stretch it comes nearest at 2.00 eV, where ε is −4.8 + 33i across c and 4.8 + 34i along c."]}, "run_times": {"this_property": ["r²SCAN single point with independent-particle optics (23 atoms, 150 k-points, 75-point k-mesh for the optics, 306 bands, k·p interpolation between the k-points): 3.6 min on 4 vCPUs (Intel Xeon)."]}}